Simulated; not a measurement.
{"formula": "Na2Ta4O11", "space_group": "R-3c", "property": "surface energy and band edges", "of": {"face": "(0 1 -1 2)", "terminations": ["0.5 Na (out of NaO), with O at 0.41 Å, 2 O at 0.75 Å, Ta at 1.00 Å, O at 1.56 Å, Ta at 1.71 Å, O at 1.86 Å, Ta at 2.41 Å, 2 O at 2.67 Å, O at 3.01 Å, NaO at 3.44 Å and TaO at 4.29 Å beneath it as cut", "Na0.5O (out of NaO), with TaO at 0.84 Å beneath it as cut"]}, "method": {"name": "r²SCAN on a slab, with HSE06 for the band edges that are marked so", "program": "dft", "known_error": "In our tests on ten faces, ionisation energies were on average 0.4 eV off in HSE06 and 0.8 in r²SCAN, and up to 1.1 and 1.7 too low (MgO), and seven faces' affinities 0.3 and 0.4 eV off on average, and up to 0.9 and 1.2; the surface energy is untested."}, "notes": ["The band edges are the crystal's own, and leave out the face's states in the gap, which either side may hold.", "The cut shares one plane's atoms unevenly between the two sides, and a face that ends in a whole plane can have very different values.", "The cut breaks 11.4 Na–O (2.45 to 2.72 Å) and 10.1 Ta–O (1.98 to 2.02 Å) bonds per nm², for the two new faces together.", "The slab's two sides differ, so its energy and stress are their means, and any pair of numbers is in the order of the terminations.", "The slab is bare and stoichiometric. A learned potential (PET-OMat) chose its cut and starting positions, from which r²SCAN relaxed it, with its middle held. A reconstruction may have been missed.", "The remaining notes are on the crystal's structure and ground state.", "In a wide-gap oxide of Ti, V, Nb, Ta, Mo or W, the gap in r²SCAN is typically 0 to 15% below the measured edge of absorption, by our tests.", "With spin–orbit coupling a gap in r²SCAN is usually too narrow, so it needn't be nearer the real one than the gap without."], "caution": "Some of these results are doubtful; see the notes after them.", "structure": {"cell": {"a": 6.212, "c": 36.685}, "sites": [["Na", "12c", 0, 0, 0.1655], ["Ta", "6b", 0, 0, 0], ["Ta", "18e", 0.3633, 0, 0.25], ["O", "12c", 0, 0, 0.0939], ["O", "18e", 0.752, 0, 0.25], ["O", "36f", 0.0319, 0.2775, 0.5307]], "relaxed_in": "r²SCAN", "starting_structure": "a measured one from the Crystallography Open Database", "slab": {"atoms": 102, "thickness_A": 15.5, "surface_cell": {"a": 6.21, "b": 12.74, "gamma": 90.0}}}, "values": {"mean_surface_energy_J_per_m2": 1.11, "ionisation_energy_eV": [7.72, 7.26], "electron_affinity_eV": [3.71, 3.26], "ionisation_energy_hse06_eV": [8.49, 8.06], "electron_affinity_hse06_eV": [3.44, 3.01], "filled_surface_states_above_valence_top_eV": 0.44, "mean_tensile_surface_stress_averaged_over_directions_N_per_m": 0.7, "outer_atoms_move_out_from_slab_middle_A": [{"Na": -0.09}, {"O": 0.66, "Na": 0.74}]}, "ground_state": {"method": "r²SCAN", "program": "dft", "energy_above_hull_meV_per_atom": 0, "magnetic_order": "none"}, "notes_on_the_results": {"notes": ["Relaxing forms new Na–O bonds of 2.21 Å in place of severed ones.", "It moves Na atoms by up to 2.7 Å, so the values are of a face that has rearranged, and may no longer end as it was cut.", "The values leave out spin–orbit coupling, which takes the crystal's gap from 4.01 to 3.88 eV, and can move both band edges.", "Another cut of this face, which the learned potential puts about as low or lower, wasn't calculated to the end or failed a check.", "The remaining notes are on the crystal's structure and ground state.", "The ground state's band edges weren't searched for again with spin–orbit coupling, so its gap with that may be too wide."]}, "run_times": {"this_property": ["The learned potential PET-OMat, first guess at the structure, which DFT may not use (34 atoms): 9 s on 4 vCPUs (Intel Xeon).", "The learned potential PET-OMat, screening and relaxations of candidate slabs, 5 runs: from 2.6 min (at most 128 atoms, 1 face) to 11 min (at most 128 atoms, 7 faces) on 16 vCPUs (AMD EPYC), summing to 31 min.", "r²SCAN relaxation in a fixed cell, 6 runs (cell with vacuum): from 33 s (68 atoms, 6 k-points, 7 steps) to 4.0 min (170 atoms, 6 k-points, 10 steps) on 16 vCPUs, summing to 9.6 min.", "r²SCAN single point, 17 runs: from 16 s (136 atoms, 2 k-points, cell with vacuum) to 4.8 min (170 atoms, 8 k-points, cell with vacuum) on 16 vCPUs, summing to 22 min.", "r²SCAN single point, 4 runs (34 atoms): from 26 s (32 k-points) to 1.8 min (48 k-points) on 4 vCPUs (Intel Xeon), summing to 4.2 min.", "r²SCAN single point with band energies, 3 runs (cell with vacuum): from 80 s (102 atoms, 8 k-points, bands at 17 k-points) to 3.0 min (170 atoms, 8 k-points, bands at 14 k-points) on 16 vCPUs (AMD EPYC), summing to 6.9 min.", "r²SCAN single point with band energies, 2 runs (34 atoms, bands at 1 k-point): 8 s (16 k-points) and 21 s (25 k-points) on 4 vCPUs (Intel Xeon).", "HSE06 single point, 4 runs: from 16 s (34 atoms, 16 k-points) to 2.8 min (68 atoms, 2 k-points, cell with vacuum) on 16 vCPUs, summing to 6.0 min.", "Together these used 21 vCPU-hours.", "These runs were for 5 cuts of its faces together."]}}